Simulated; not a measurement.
{"formula": "CaPbZn2F8", "space_group": "I-4", "property": "relaxed structure and formation energy", "method": {"name": "r²SCAN", "program": "dft", "known_error": "On oxides and halides in our tests, it missed measured formation enthalpies by 0.07 eV per atom and volumes by 1% on average. Its competing phases and elements may have used any of our builds. Put on one zero, their energies agreed within 0.13 meV per atom in nine of ten, but about one magnetic run in fifty ended in another state."}, "notes": ["A learned potential took the relaxation's first steps, and DFT finished it. No distortion of lower symmetry was looked for, except any that an order of spins or orbitals brings, so the crystal may be unstable against one.", "The values with spin–orbit coupling rest on a further run, with no atom moved. All the others leave it out. In our tests on four compounds of Pb, formation energies lay 0.12 eV per atom below measured enthalpies on average without the coupling, and 0.03 below with it.", "The hull is built from a list of measured and predicted phases of these elements, in the same method. Most of those were relaxed by a learned potential and then loosely by DFT, which in a few left the potential's cell as it was.", "Without spin–orbit coupling, which lowers free atoms of Tl, Pb, Bi and Po, the cohesive energy is too high.", "A label such as Zn1 counts that element's sites, in the structure's order.", "The formation energy is relative to fcc Ca, fcc Pb, hcp Zn and F₂ molecules.", "Our list of phases has no other structure of this formula, so none was compared.", "Without spin–orbit coupling, the gap in r²SCAN of a halide of Tl or Pb is typically about 10% too narrow.", "With spin–orbit coupling a gap in r²SCAN is usually too narrow, so it needn't be nearer the real one than the gap without."], "values": {"formation_energy_eV_per_atom": -2.97, "energy_above_hull_meV_per_atom": 29, "cohesive_energy_eV_per_atom": 4.21, "band_gap_eV": 5.42, "gap_is_direct": false, "least_direct_gap_eV": 5.45, "density_g_per_cm3": 5.32, "volume_Å3_per_atom": 13.79, "magnetic_order": "none", "formation_energy_with_spin_orbit_eV_per_atom": -2.938, "band_gap_with_spin_orbit_eV": 5.09, "least_direct_gap_with_spin_orbit_eV": 5.12, "dimensions_of_bonding": 3, "is_polar": false, "nearest_neighbours_Å": {"Zn–F": 1.92, "Ca–F": 2.35, "Pb–F": 2.49}, "neighbours": {"Ca": "8 F (4 at 2.35 and 4 at 2.40 Å) [CaF₈ triangular dodecahedron]", "Pb": "8 F (4 at 2.49 and 4 at 2.54 Å) [PbF₈ triangular dodecahedron]", "Zn1": "4 F at 1.92 Å [ZnF₄ tetrahedron, angles 103 to 122°]", "Zn2": "4 F at 1.93 Å [ZnF₄ tetrahedron, angles 107 to 114°]", "F1": "1 Zn at 1.93 Å, 1 Ca at 2.40 Å and 1 Pb at 2.49 Å", "F2": "1 Zn at 1.92 Å, 1 Ca at 2.35 Å and 1 Pb at 2.54 Å"}, "shortest_distances_of_other_pairs_Å": {"Ca–Zn": 3.81, "Pb–Zn": 3.81, "Ca–Pb": 3.92, "Zn–Zn": 3.92}, "lowest_mixture_of_other_formulas": [{"formula": "ZnF2", "space_group": "P4_2/mnm", "share_of_atoms": 0.375, "formation_energy_eV_per_atom": -2.591, "structure_is_from": "the Materials Project"}, {"formula": "Pb2ZnF6", "space_group": "P4_2/ncm", "share_of_atoms": 0.375, "formation_energy_eV_per_atom": -2.576, "structure_is_from": "the Materials Project"}, {"formula": "CaF2", "space_group": "Fm-3m", "share_of_atoms": 0.25, "formation_energy_eV_per_atom": -4.245, "structure_is_from": "the Materials Project"}], "energy_above_that_mixture_meV_per_atom": 29}, "structure": {"cell": {"a": 5.382, "c": 11.428}, "sites": [["Ca", "2a", 0, 0, 0], ["Pb", "2c", 0, 0.5, 0.25], ["Zn", "2b", 0, 0, 0.5], ["Zn", "2d", 0, 0.5, 0.75], ["F", "8g", 0.158, 0.2442, 0.8414], ["F", "8g", 0.183, 0.7463, 0.419]], "relaxed_in": "r²SCAN", "before_relaxation": {"source": "a calculated one from the Alexandria database", "space_group": "I-4", "cell": {"a": 5.471, "c": 11.646}, "sites": [["Ca", "2a", 0, 0, 0], ["Pb", "2c", 0, 0.5, 0.25], ["Zn", "2b", 0, 0, 0.5], ["Zn", "2d", 0, 0.5, 0.75], ["F", "8g", 0.1565, 0.2407, 0.8396], ["F", "8g", 0.1801, 0.7415, 0.4206]]}}, "notes_on_the_results": {"notes": ["Through its 8 F, Ca shares edges with 4 Pb, and corners with 8 Zn. Through its 8 F, Pb shares edges with 4 Ca, and corners with 8 Zn. Through its 4 F, each Zn shares corners with 4 Ca and 4 Pb.", "No moments survive from a start with parallel spins.", "The band gap is indirect, from the zone-boundary point k = (0, 0, 1) to a point near k = (0.38, 0.02, 0.03). The least direct gap lies at the zone-boundary point k = (0, 0, 1). Here k is in the reciprocal axes of the conventional cell."]}, "run_times": {"relaxation_and_ground_state": ["The learned potential PET-MAD, first guess at the structure, which DFT may not use (12 atoms): 12 s on 4 vCPUs (AMD EPYC).", "r²SCAN single point, 2 runs (12 atoms): 5 s (32 k-points) and 19 s (75 k-points, spin-polarised) on 4 vCPUs (AMD EPYC).", "r²SCAN relaxation (12 atoms, 75 k-points, 6 steps): 23 s on 4 vCPUs (AMD EPYC).", "r²SCAN relaxation (12 atoms, 245 k-points, 2 steps): 8 s on 16 vCPUs (AMD EPYC).", "r²SCAN single point with band energies, 3 runs (12 atoms, 75 k-points): from 9 s (bands at 15 k-points) to 29 s (bands at 82 k-points) on 4 vCPUs (AMD EPYC), summing to 49 s.", "r²SCAN+SOC single point with band energies (12 atoms, 32 k-points, bands at 10 k-points): 13 s on 4 vCPUs (AMD EPYC).", "r²SCAN+SOC single point with band energies (12 atoms, 32 k-points, with a search for the band edges over many further k-points): 8 s on 16 vCPUs (AMD EPYC).", "Together these used 12 vCPU-minutes."]}}